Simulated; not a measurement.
{"property": "core-level binding energies and their shifts (XPS)", "surface": "bare CoSi₂(111), ending in a Si–Co–Si trilayer", "species": "SiH(NMe2)3 (tris(dimethylamino)silane), after a reaction on the surface. It is split into C6H18N3Si (bonded to the surface's Co and Si) and H (bonded to the surface's Co). Within the adsorbate 1 Si–H bond opened.", "structure_from": "r²SCAN+rVV10 in our DFT code relaxed it, after a search with a learned potential. That search was for the whole adsorbate and met this product on the way, so other products may lie lower, and the barrier to it wasn't calculated. In that functional it lies at -2.75 eV from the clean slab and the free adsorbate.", "series": ["Core levels of the products of the adsorption of the dimethylaminosilanes on bare CoSi₂(111), ending in a Si–Co–Si trilayer, changing the number of amino groups", "Core levels of the products of the adsorption of SiH(NMe2)3 on bare silicides and aluminides, changing the compound"], "slab": "The slab was cut from the bulk crystal, with 3 Si–Co–Si trilayers. The lowest is held at the bulk's places. Here its cell has 55 Si, 27 Co, 19 H, 6 C and 3 N in all, on 1.10 nm², which makes 0.91 of the added species per nm².", "definition": "A binding energy is the energy that takes one electron out of that atom's core shell, with the other electrons relaxed and the nuclei held, as in the main line of an X-ray photoelectron spectrum (XPS). It counts from the Fermi level. For a shift from a gas, the clean face's work function is added. A shift is this line less the other, so that a positive one is a higher binding energy. Its initial-state part is the change in the depth of the shell's Kohn–Sham level without a hole, and its final-state part is the rest, which is negative where the hole is better screened. Satellites, multiplets and vibrations are left out.", "method": "Plane-wave PAW DFT in VASP 6.6.1, in r²SCAN, RPBE and PBEsol, all on that one structure, with a cutoff of 450 eV, real-space projectors, Gaussian smearing of 0.15 eV, a shifted 3×3 mesh, and the Coulomb kernel cut off across the vacuum. The PAW files are Si_GW, Co, H, C and N_GW. Each energy is the difference of two self-consistent total energies, with and without the hole (ΔSCF). The hole is spherical and has no spin, and the rest of the core is frozen. The runs have no spin. The electron goes to the Fermi level. Our own classical correction, for a charge and its mirror image with the calculated dipole, takes out the repulsion of the hole's periodic images. Charges are Bader's, from critic2, and count the hole's own. They're only a rough guide to a shift, since a hole makes its atom's basin swell, and the border between two atoms of one element moves easily. So a species' gain of Bader electrons overstates what the hole draws from the slab, most of all where its atom is bonded to the surface. A bond here is a distance within about 0.4 Å of the sum of two covalent radii. For H that is 0.3 Å, so a line's fragment may be named without an H that bridges to the surface.", "scale": "The calculation gives only differences, so each functional is made to match one measured line of each element, which no shift depends on: Si 2p3/2 at 107.1 eV in SiH4 gas (our estimate from the 107.3 eV that Ozaki et al., 2016 give for Si 2p, which we take for the doublet's centre); N 1s at 405.52 eV in NH3 gas (as given by Jana and Herbert, 2023); C 1s at 290.84 eV in CH4 gas (as given by Wang and Chong, 2025); Co 2p3/2 at 778.06 eV from the Fermi level in CoTe₂ (as given by Shelke et al., 2025).", "known_errors": "Our lab check was on faces of metals, clean and with atoms or small molecules. r²SCAN missed 19 measured shifts of the substrate's own top atoms by 0.07 eV on average, or 20% of their mean size (RPBE by 0.06 eV and PBEsol by 0.06 eV), and by 0.1 at most, and had the right sign in 15 of the 15 of 0.2 eV or more. It missed 34 binding energies by 0.20 eV on average, or 0.05% (RPBE by 0.26 eV and PBEsol by 0.27 eV), and by 0.7 at most. In a change of those from one species or surface to another it missed by 0.29 eV, or 23% of the changes' mean size. That met our own marks. It had no case like this one, with such a species on this sort of substrate, so these values' errors may be larger. The scale of Co is set in a metallic crystal, and carries over to other materials less well. On such scales r²SCAN's binding energies of gases were off from measurements by -0.1 to +0.1 eV for Sn, -1.2 to -0.3 eV for Ti, -1.1 to -0.3 eV for Cr, +0.3 to +0.4 eV for Fe and +0.2 to +0.9 eV for Co (at most 0.3%), and no other element was tested. A distance between such a line and another element's has that error too, and shifts between like compounds should be surer. On the molecules by which we chose the PAW files, r²SCAN's shifts differed on average from those of all-electron PySCF, whose whole core relaxes, by 0.18 eV for Si (7%; 6 molecules; 0.11 eV in the final-state part alone), 0.04 eV for N (1%; 8 molecules; 0.02 eV in the final-state part alone), 0.05 eV for C (1%; 10 molecules; 0.03 eV in the final-state part alone) and 0.04 eV for Co (5%; 2 molecules; 0.17 eV in the final-state part alone). In tests on Al, Cu or Ru, a line moved by 0.02 eV on average and 0.07 at most with the holes twice as far apart, at the same coverage (6 holes, in PBEsol); by 0.01 eV on average and 0.02 at most with a finer k-mesh (6 holes, in PBEsol); by 0.04 eV on average and 0.14 at most with a cutoff of 600 eV and exact projectors (6 holes, in r²SCAN). At the top of a tall species the holes' distance moved one by 0.11 eV. No thicker slab of a metal was tested. No shift of a surface species from a free molecule was checked against measurements, and such a one also has the error of the face's vacuum level. The lines are for this coverage, and include the field of the species in the other cells. In three PBEsol tests outside metals, a quarter of the coverage moved a line by 0.14 to 0.37 eV, or 14 to 27% of the species' change to the vacuum level. A line also depends on its structure: bonds 0.02 Å shorter moved one molecule's Hf 4f by 0.22 eV.", "substrate": {"about": "Its own lines are of a hole in a supercell of 81 atoms of the bulk crystal, at the slab's calculated lattice. The scales' crystals have lattices of their own, so even a pure metal's line can differ a little from the one that sets its scale.", "binding_energy_eV": {"Co 2p3/2": {"r²SCAN": 778.54, "RPBE": 778.61, "PBEsol": 778.59}, "Si 2p3/2": {"r²SCAN": 99.39, "RPBE": 99.5, "PBEsol": 99.58}}, "clean_face's_work_function_eV": {"r²SCAN": 5.29, "RPBE": 5.06, "PBEsol": 5.2}, "work_function_with_the_species_in_r²SCAN_eV": 3.21}, "lines": [{"line": "Si 2p3/2", "atom": "Si1", "which_is": "Si in C6H18N3Si, bonded to 3 N, and to Co of the surface", "atoms_like_it_with_itself": 1, "bond_lengths_ang": {"N": [1.73, 1.91, 1.92], "surface Co": [2.2]}, "height_over_the_clean_face's_outermost_heavy_atom_ang": 1.8, "binding_energy_eV": {"r²SCAN": 101.35, "RPBE": 101.32, "PBEsol": 101.32}, "shifts": [{"from": "the substrate's own line", "eV": {"r²SCAN": 1.96, "RPBE": 1.83, "PBEsol": 1.74}, "initial-state_part_in_r²SCAN_eV": 1.23, "final-state_part_in_r²SCAN_eV": 0.73}, {"from": "free SiH(NMe2)3's Si bonded to H and 3 N", "eV": {"r²SCAN": 0.48, "RPBE": 0.31, "PBEsol": 0.43}, "initial-state_part_in_r²SCAN_eV": 3.09, "final-state_part_in_r²SCAN_eV": -2.61}], "in_r²SCAN": {"bader_charge_without_and_with_the_hole_e": [2.13, 1.61], "species'_gain_of_bader_electrons_with_the_hole": 0.99, "correction_for_the_hole's_images_already_included_eV": -0.02}}, {"line": "N 1s", "atom": "N2", "which_is": "N in C6H18N3Si, bonded to 2 C and Si, and to Si of the surface", "atoms_like_it_with_itself": 2, "bond_lengths_ang": {"C": [1.48, 1.49], "Si": [1.92], "surface Si": [2.01]}, "height_over_the_clean_face's_outermost_heavy_atom_ang": 2.1, "binding_energy_eV": {"r²SCAN": 399.61, "RPBE": 399.61, "PBEsol": 399.75}, "shifts": [{"from": "free SiH(NMe2)3's N bonded to 2 C and Si", "eV": {"r²SCAN": 1.16, "RPBE": 0.97, "PBEsol": 1.04}, "initial-state_part_in_r²SCAN_eV": 3.74, "final-state_part_in_r²SCAN_eV": -2.58}], "in_r²SCAN": {"bader_charge_without_and_with_the_hole_e": [-1.59, -1.37], "species'_gain_of_bader_electrons_with_the_hole": 0.54, "correction_for_the_hole's_images_already_included_eV": -0.04}}, {"line": "C 1s", "atom": "C3", "which_is": "C in C6H18N3Si, bonded to 3 H and N", "atoms_like_it_with_itself": 6, "bond_lengths_ang": {"H": [1.09, 1.09, 1.09], "N": [1.48]}, "height_over_the_clean_face's_outermost_heavy_atom_ang": 2.7, "binding_energy_eV": {"r²SCAN": 285.92, "RPBE": 285.91, "PBEsol": 285.89}, "shifts": [{"from": "free SiH(NMe2)3's C bonded to 3 H and N", "eV": {"r²SCAN": 0.08, "RPBE": -0.08, "PBEsol": -0.02}, "initial-state_part_in_r²SCAN_eV": 2.23, "final-state_part_in_r²SCAN_eV": -2.15}], "in_r²SCAN": {"bader_charge_without_and_with_the_hole_e": [0.32, -0.82], "species'_gain_of_bader_electrons_with_the_hole": 0.49, "range_of_the_like_atoms'_initial-state_shifts_from_this_one_eV": [-0.43, 0.12], "correction_for_the_hole's_images_already_included_eV": -0.05}}, {"line": "N 1s", "atom": "N4", "which_is": "N in C6H18N3Si, bonded to 2 C and Si", "atoms_like_it_with_itself": 1, "bond_lengths_ang": {"C": [1.45, 1.45], "Si": [1.73]}, "height_over_the_clean_face's_outermost_heavy_atom_ang": 3.1, "doubt": "With a hole in every cell the work function is under 2 eV, so the species probably draws too many electrons. In one such test, putting the holes twice as far apart cut those by 30%, and the line by 0.11 eV.", "binding_energy_eV": {"r²SCAN": 398.95, "RPBE": 398.98, "PBEsol": 399.11}, "shifts": [{"from": "free SiH(NMe2)3's N bonded to 2 C and Si", "eV": {"r²SCAN": 0.5, "RPBE": 0.34, "PBEsol": 0.4}, "initial-state_part_in_r²SCAN_eV": 2.27, "final-state_part_in_r²SCAN_eV": -1.77}], "in_r²SCAN": {"bader_charge_without_and_with_the_hole_e": [-1.55, -1.32], "species'_gain_of_bader_electrons_with_the_hole": 0.57, "correction_for_the_hole's_images_already_included_eV": -0.12}}, {"line": "Co 2p3/2", "atom": "Co5", "which_is": "surface Co bonded to 7 Si, and to Si of the species", "atoms_like_it_with_itself": 1, "bond_lengths_ang": {"Si": "2.23 to 2.44", "species Si": [2.2]}, "height_over_the_clean_face's_outermost_heavy_atom_ang": -0.4, "binding_energy_eV": {"r²SCAN": 778.88, "RPBE": 778.91, "PBEsol": 778.88}, "shifts": [{"from": "the substrate's own line", "eV": {"r²SCAN": 0.34, "RPBE": 0.3, "PBEsol": 0.29}, "initial-state_part_in_r²SCAN_eV": 0.35, "final-state_part_in_r²SCAN_eV": -0.01}], "in_r²SCAN": {"bader_charge_without_and_with_the_hole_e": [-1.25, -0.93], "correction_for_the_hole's_images_already_included_eV": 0.0}}, {"line": "Si 2p3/2", "atom": "Si6", "which_is": "surface Si bonded to 3 Co and Si, and to N of the species", "atoms_like_it_with_itself": 1, "bond_lengths_ang": {"Co": [2.26, 2.27, 2.29], "Si": [2.59], "species N": [2.01]}, "height_over_the_clean_face's_outermost_heavy_atom_ang": 0.1, "binding_energy_eV": {"r²SCAN": 99.58, "RPBE": 99.66, "PBEsol": 99.75}, "shifts": [{"from": "the substrate's own line", "eV": {"r²SCAN": 0.19, "RPBE": 0.17, "PBEsol": 0.17}, "initial-state_part_in_r²SCAN_eV": 0.22, "final-state_part_in_r²SCAN_eV": -0.03}], "in_r²SCAN": {"bader_charge_without_and_with_the_hole_e": [0.94, 0.04], "correction_for_the_hole's_images_already_included_eV": 0.0}}, {"line": "Co 2p3/2", "atom": "Co7", "which_is": "surface Co bonded to H and 7 Si", "atoms_like_it_with_itself": 1, "bond_lengths_ang": {"H": [1.57], "Si": "2.26 to 2.36"}, "height_over_the_clean_face's_outermost_heavy_atom_ang": -0.6, "binding_energy_eV": {"r²SCAN": 778.54, "RPBE": 778.6, "PBEsol": 778.59}, "shifts": [{"from": "the substrate's own line", "eV": {"r²SCAN": 0.0, "RPBE": -0.01, "PBEsol": -0.01}, "initial-state_part_in_r²SCAN_eV": 0.07, "final-state_part_in_r²SCAN_eV": -0.07}], "in_r²SCAN": {"bader_charge_without_and_with_the_hole_e": [-0.94, -0.7], "correction_for_the_hole's_images_already_included_eV": 0.0}}, {"line": "Si 2p3/2", "atom": "Si8", "which_is": "surface Si bonded to 3 Co and 2 Si, and to N of the species", "atoms_like_it_with_itself": 1, "bond_lengths_ang": {"Co": [2.26, 2.28, 2.29], "Si": [2.59, 2.61], "species N": [2.01]}, "height_over_the_clean_face's_outermost_heavy_atom_ang": 0.0, "binding_energy_eV": {"r²SCAN": 99.54, "RPBE": 99.62, "PBEsol": 99.7}, "shifts": [{"from": "the substrate's own line", "eV": {"r²SCAN": 0.15, "RPBE": 0.12, "PBEsol": 0.13}, "initial-state_part_in_r²SCAN_eV": 0.18, "final-state_part_in_r²SCAN_eV": -0.03}], "in_r²SCAN": {"bader_charge_without_and_with_the_hole_e": [0.91, 0.01], "correction_for_the_hole's_images_already_included_eV": 0.0}}], "agreement_of_the_functionals": {"shifts_whose_sign_they_agree_on": 7, "shifts_whose_sign_they_disagree_on": 0, "other_shifts_within_0.1_eV_of_zero_in_one_or_more": 2, "their_mean_span": "0.11 eV, or 20% of the shifts' mean size"}, "clean_face's_top_atoms'_binding_energies_in_r²SCAN_eV": ["Si bonded to 3 Co and 3 Si, 0.0 Å deep: 98.54", "Co bonded to 7 Si, 0.7 Å deep: 778.24", "Si bonded to 4 Co and 3 Si, 1.4 Å deep: 99.23", "Si bonded to 4 Co, 2.9 Å deep: 99.33"], "structure": {"about": "In Å, with z along the outward normal. The atoms with lines are numbered, and the rest of the species and the slab's nearest atoms follow.", "cell_ang": [[11.259, 0.0, 0.0], [-5.629, 9.75, 0.0], [0.0, 0.0, 23.0]], "atoms": ["Si1 0.00 0.00 0.00", "N2 0.08 1.89 0.32", "C3 2.86 -0.22 0.91", "N4 -0.88 -0.56 1.38", "Co5 -0.17 -0.03 -2.19", "Si6 -0.10 2.19 -1.65", "Co7 -1.99 3.24 -2.31", "Si8 1.80 -1.10 -1.70", "C -1.17 2.29 1.03", "C 1.20 2.59 0.98", "H -1.10 2.00 2.08", "H -2.04 1.82 0.58", "H -1.28 3.37 0.96", "H 2.12 2.44 0.43", "H 1.31 2.26 2.01", "H 1.00 3.67 0.96", "N 1.68 -0.86 0.29", "C 1.51 -2.19 0.93", "H 3.12 0.69 0.38", "H 3.71 -0.90 0.81", "H 2.67 -0.02 1.96", "H 2.37 -2.81 0.67", "H 0.61 -2.68 0.57", "H 1.45 -2.07 2.01", "C -0.32 -0.39 2.71", "C -2.26 -1.01 1.47", "H 0.68 0.03 2.67", "H -0.27 -1.35 3.24", "H -0.95 0.28 3.31", "H -2.86 -0.30 2.05", "H -2.72 -1.12 0.49", "H -2.31 -1.99 1.97", "H -2.05 3.96 -0.91", "Si -2.07 -1.13 -1.82", "Co 1.75 -3.24 -2.44", "Co 1.73 3.24 -2.48", "Co 3.62 0.00 -2.52", "Si -2.02 5.46 -1.77", "Si -3.92 2.14 -1.77", "Si -2.00 1.10 -3.17", "Si -0.14 4.35 -3.20", "Si -3.87 4.33 -3.21", "Si 1.69 1.05 -3.13", "Si -2.01 3.24 -4.67", "Si -0.13 -2.17 -3.19", "Si -0.15 -0.01 -4.63", "Si 3.64 -2.16 -3.23", "Si 3.64 2.18 -1.88", "Si -0.13 -4.33 -1.79", "Si -5.76 -1.07 -1.79", "Co -3.88 0.00 -2.42", "Si 1.75 5.42 -1.78"]}, "run_times": ["the ground state of a slab in VASP, in PBEsol and then RPBE and then r²SCAN (110 atoms): 2,427 s on 16 vCPUs (AMD EPYC).", "a core hole of a slab in VASP, in PBEsol and then RPBE and then r²SCAN, 8 runs (110 atoms): 1,262 to 2,765 s each on 16 vCPUs (AMD EPYC, Intel Xeon)."]}